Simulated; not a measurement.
{"fragment": "AlI2", "formula": "AlI2", "face": "Mo(111)", "about": "Part of a network of reactions for the thermal atomic layer deposition of Mo on itself. The slab was cut from the crystal at rev-vdW-DF2's lattice (a = 3.149 Å), and is 9.7 Å thick, with its lowest 50% of atoms held. In rev-vdW-DF2 its surface energy is 8% above that of the lowest face that was tried, (110). In rev-vdW-DF2's tests of this slab with Cl, CO and an adatom, a finer k-mesh than the energies' moved an energy of adsorption by up to 0.03 eV (1.5%), a wider cell (where the site was the same) by 0.010 eV (0.6%), and more held layers by 0.06 eV (3.7%), where the percentages are of those energies' mean size.", "method": "Plane-wave PAW DFT. rev-vdW-DF2 made the structures and vibrations, from starts that learned potentials proposed, and r²SCAN+rVV10, optB88-vdW and RPBE are single points on those structures. optB88-vdW is close kin to rev-vdW-DF2, so their agreement shows little, and RPBE has no dispersion, so it binds large fragments too weakly. A star marks what is adsorbed. Each fragment is alone in its cell on a clean face, where a film that grows is crowded and rough. Energies are electronic, with no zero-point energy unless they say so. The slab is Mo84, with its lowest 42 atoms held, in a cell of 1.20 nm² by 25 Å, with a dipole correction. Its k-mesh is 2×2 shifted for structures and 3×3 shifted for energies, which are extrapolated from a Gaussian smearing of 0.2 eV. Each energy had a search for lower electronic states. rev-vdW-DF2's also tested for a magnet, and the other methods have spin only where it found one. Free molecules and solids were relaxed in rev-vdW-DF2 too, in cells and meshes of their own, and each method has one cutoff for them and the slab. Atoms count as bonded within 1.22 times the sum of their covalent radii plus 0.1 Å, and hollows of different stacking aren't told apart. Wavenumbers are with the slab held still, so by the reduced mass the stretch of a bond to one of its atoms is too low, by up to about half where that atom is much the lighter.", "search": "The learned potential PET-MAD relaxed 112 starts, which were made by docking it at random sites. It then tried 64 changes to the lowest. Another learned potential relaxed 144 more starts. DFT relaxed 3 of the proposed structures.", "known_errors": ["Against 9 binding energies of H, O and small molecules on Ru, Rh and Ir, derived from measurements, the mean absolute error was 0.33 eV (29% of the mean size) in rev-vdW-DF2, 0.49 (43%) in r²SCAN+rVV10, 0.33 (29%) in optB88-vdW and 0.29 (25%) in RPBE. In rev-vdW-DF2, all of them were too strong. RPBE's error is mostly that of NH₃ and two alkanes, which it binds too weakly or not at all. In rev-vdW-DF2, 7 differences between them of over 0.2 eV (0.61 on average) were 25% off, and 100% had the right sign. So rev-vdW-DF2 missed our pass mark (0.2 eV and 25%, with differences under 50% off and 85% right in sign). Trends between faces are barely tested. No measured case had a halogen, a precursor or a large ligand, or was on Mo or a compound.", "In all 26 whole reactions that were checked against tabulated enthalpies (of metal halides, carbonyls and RuO₄), all four methods put the way from the gaseous precursor to the film too far uphill, by a mean 1.6 to 1.9 eV a molecule (47% to 57% of the mean size). Their spread doesn't show this error, and how it's shared among the steps is unknown.", "A random 75 early fragments were searched again, about three times as hard and from another seed. In rev-vdW-DF2 that found a state over 0.1 eV lower (3% of a mean formation energy) in 6 of them, by at most 0.8 eV. The larger ones among them had had about 50 to 65 starts on PET-MAD, where later ones have 112."], "first_starts_that_became_something_else_on_PET-MAD": {"Al* + 2 I*": 65, "AlI* + I*": 39}, "formation_energy_eV": {"reaction": "Al(solid) + 2 HI(g) → AlI2* + H2(g)", "rev-vdW-DF2": -5.32, "r²SCAN+rVV10": -5.73, "optB88-vdW": -5.43, "RPBE": -4.47, "range": "1.26 eV, 24% of their mean size (0.41 eV without RPBE)", "signs": "agree"}, "in_rev-vdW-DF2": {"bonded": "Al to 7 Mo; I to 1 Mo (×2)", "bonds_to_the_slab_Å": {"Al1–Mo(s)": [2.65, 2.74, 2.84, 2.85, 3.05, 3.06, 3.14], "I2–Mo(s)": [2.76], "I3–Mo(s)": [2.76]}, "own_bonds_Å": {"Al1–I2": 2.87, "Al1–I3": 2.88}, "bader_charge_e": -0.2, "bader_charges_e": {"Al1": 0.86, "I2": -0.53, "I3": -0.53}, "work_function_eV": {"clean": 4.27, "with_it": 4.52}, "d_band_centre_of_the_bonded_atoms_when_clean_eV": -0.17, "largest_move_of_a_slab_atom_Å": 0.15, "wavenumbers_cm-1": "20 24 26 61 111 117 179 204 271", "poses_and_their_eV_above_it_on_the_structures_mesh": [["Al to 7 Mo; I to 1 Mo (×2)", 0.0], ["Al to 4 Mo; I to 1 Mo (×2)", 0.78]], "structure_Å": "Al1 0.00 0.00 1.07; I2 -0.88 2.08 2.83; I3 2.20 -0.55 2.84; Mo(s) 0.06 0.06 -1.58; Mo(s) -2.45 0.54 -0.68; Mo(s) 0.88 -2.35 -0.68; Mo(s) 1.71 1.96 -0.69; Mo(s) -0.82 2.55 0.12; Mo(s) 2.64 -0.44 0.12; Mo(s) -1.66 -1.91 0.01"}, "doubts": ["Some of these results are doubtful; see the notes after them."], "notes_on_the_results": {"doubts": ["In DFT 1 of its 3 starts didn't stay whole, and the lowest of those became AlI* + I*, so this minimum may be a high and short-lived one, whose energy is no guide to how strongly the face binds it."]}, "run_times": ["a search for a fragment's poses with the learned potential PET-MAD (87 atoms): 479 s on 16 vCPUs (AMD EPYC).", "relaxations with a learned potential, and not DFT (87 atoms): 21 s on one shared H100.", "rev-vdW-DF2 relaxation of a slab, 4 runs (84 to 87 atoms): 71 to 191 s each on 16 vCPUs (AMD EPYC, Intel Xeon).", "rev-vdW-DF2 single point on a slab, with a search for lower electronic states, 3 runs (84 to 87 atoms): 55 to 929 s each on 16 vCPUs (AMD EPYC, Intel Xeon).", "r²SCAN+rVV10 single point on a slab, with a search for lower electronic states, 2 runs (84 to 87 atoms): 183 to 261 s each on 16 vCPUs (AMD EPYC).", "optB88-vdW single point on a slab, with a search for lower electronic states, 2 runs (84 to 87 atoms): 81 to 181 s each on 16 vCPUs (Intel Xeon).", "RPBE single point on a slab, with a search for lower electronic states, 2 runs (84 to 87 atoms): 168 to 414 s each on 16 vCPUs (Intel Xeon).", "rev-vdW-DF2 force constants of an adsorbate by finite differences in the DFT code (87 atoms): 674 s on 16 vCPUs (Intel Xeon)."]}